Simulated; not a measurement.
{"formula": "ZnCrPuO6", "space_group": "P-31c", "property": "magnetic ground state among collinear orders", "method": {"name": "r²SCAN+U (U = 1 eV on Cr and 1 eV on Pu)", "program": "dft", "known_error": "On oxides and halides with a U in our tests, it told rightly whether a magnet has a net moment or is an antiferromagnet in 158 of 184, missed measured ordered moments by 0.3 μB on average, and gave an order to 10 of 11 that really have none."}, "notes": ["The moments are spins alone, and a site's is that within a sphere whose radius is about 0.4 of its atom's shortest bond.", "The values with spin–orbit coupling rest on a further run, with no atom moved and the spins started along c. All the others leave it out. A small change in an actinide's spin doesn't show that the coupling matters little.", "The moments on plutonium are the spins alone, without the orbital moment, which opposes the spin and is usually as large or larger. The real moments on plutonium, and their order, may be quite different, or they may vanish.", "In our tests on oxides, the gap in r²SCAN with a U missed measured ones by 0.5 eV on average, and was about as often too wide as too narrow."], "caution": "Some of these results are doubtful; see the notes after them.", "values": {"magnetic_order": "ferromagnetic", "kind_of_order_is_decided_in_this_method": true, "net_moment_μB_per_formula_unit": 4.0, "magnetisation_T": 0.45, "site_moments_μB": {"Cr": 2.24, "Pu": 1.67, "O": -0.12}, "with_spin_orbit": {"sizes_of_spin_moments_μB": {"Cr": 2.25, "Pu": 1.47}, "net_spin_moment_μB_per_formula_unit": 3.93}, "without_it_on_the_same_k_points": {"sizes_of_spin_moments_μB": {"Cr": 2.24, "Pu": 1.67}, "net_spin_moment_μB_per_formula_unit": 4.0}, "list_of_orders": [{"order": "parallel spins", "energy_meV_per_magnetic_atom": 0}, {"order": "spins opposed in none of the Cr–Pu pairs at 2.97 Å, half at 4.46 Å and none at 5.95 Å", "energy_meV_per_magnetic_atom": 2.1}, {"order": "spins opposed in none of the Cr–Pu pairs at 2.97 Å, all at 4.46 Å and none at 5.95 Å", "energy_meV_per_magnetic_atom": 4.2}, {"order": "spins opposed in 1/3 of the Cr–Pu pairs at 2.97 Å, none at 4.46 Å and 2/3 at 5.95 Å", "energy_meV_per_magnetic_atom": 32}, {"order": "spins opposed in all of the Cr–Pu pairs at 2.97 Å, none at 4.46 Å and all at 5.95 Å (1.0 μB on Pu)", "energy_meV_per_magnetic_atom": 91}, {"order": "Cr opposed to Pu (spins opposed in all of the Cr–Pu pairs at 2.97 Å, all at 4.46 Å and all at 5.95 Å) (0.9 μB on Pu)", "energy_meV_per_magnetic_atom": 92}]}, "structure": {"cell": {"a": 5.153, "c": 8.918}, "sites": [["Zn", "2b", 0, 0, 0], ["Cr", "2c", "1/3", "2/3", 0.25], ["Pu", "2d", "2/3", "1/3", 0.25], ["O", "12i", 0.0084, 0.3487, 0.1321]], "relaxed_in": "r²SCAN+U (U = 1 eV on Cr and 1 eV on Pu)", "starting_structure": "a calculated one from the Alexandria database"}, "ground_state": {"method": "r²SCAN+U", "program": "dft", "energy_above_hull_meV_per_atom": 251}, "notes_on_the_results": {"notes": ["By their coarse meshes of k-points, the list's energies can be several meV off.", "This is the lowest state found from 16 collinear starts. The list's distances and energies, per Cr or Pu atom, are from rougher runs with fewer k-points, on the structure relaxed from parallel spins. With the full k-points, and relaxed only where that promised a gain, the best other state lies 2.1 meV per Cr or Pu atom higher. The list leaves out further states, from +33 up.", "The electrons with a U may settle in several states, and this is the lowest that a search found in this cell."]}}